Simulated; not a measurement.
{"formula": "ScMg3Au2", "space_group": "Pmc2_1", "property": "surface energy and work function", "of": {"face": "(0 1 1)", "terminations": ["Mg, with Au at 0.17 Å beneath it as cut", "Mg, with Au at 0.21 Å beneath it as cut"]}, "method": {"name": "r²SCAN on a slab", "program": "dft", "known_error": "In our r²SCAN tests, work functions were 0.2 eV too low on average and up to 0.7 (37 faces of 16 crystals), and five elements' mean surface energies within 21% of measurement; compounds' are untested."}, "notes": ["The surface stress is rough: in our test on one face of a metal, it went from 0.8 to 1.9 N/m with the mesh and the thickness.", "The cut breaks 17.4 Mg–Au (2.70 to 3.12 Å), 17.4 Mg–Mg (3.07 to 3.52 Å), 6.5 Sc–Mg (3.27 to 3.33 Å), 4.3 Sc–Au (3.05 Å) and 2.2 Sc–Sc (3.48 Å) bonds per nm², for the two new faces together.", "The slab's two sides differ, so its energy and stress are their means, and any pair of numbers is in the order of the terminations.", "The slab is bare and stoichiometric. A learned potential (PET-OMat) chose its cut and starting positions, from which r²SCAN relaxed it, with its middle held. A reconstruction may have been missed, and no other thickness was tried.", "The values leave out spin–orbit coupling."], "values": {"mean_surface_energy_J_per_m2": 1.07, "work_function_eV": [3.63, 3.52], "mean_tensile_surface_stress_averaged_over_directions_N_per_m": 1.2, "outer_atoms_move_out_from_slab_middle_A": [{"Mg": -0.04}, {"Mg": 0.06}]}, "structure": {"cell": {"a": 4.343, "b": 8.328, "c": 6.561}, "sites": [["Sc", "2a", 0, 0.0701, 0], ["Mg", "2a", 0, 0.3117, 0.3805], ["Mg", "2b", 0.5, 0.1985, 0.6796], ["Mg", "2b", 0.5, 0.4238, 0.0682], ["Au", "2a", 0, 0.3715, 0.7896], ["Au", "2b", 0.5, 0.1171, 0.277]], "relaxed_in": "r²SCAN", "starting_structure": "a calculated one from the Alexandria database", "slab": {"atoms": 24, "thickness_A": 10.3, "surface_cell": {"a": 4.34, "b": 10.6, "gamma": 90.0}}}, "ground_state": {"method": "r²SCAN", "program": "dft", "energy_above_hull_meV_per_atom": 8, "magnetic_order": "none"}, "notes_on_the_results": {"notes": ["Another cut of this face gives 1.07 J/m², as the mean of its two sides."]}, "run_times": {"this_property": ["The learned potential PET-OMat, first guess at the structure, which DFT may not use (12 atoms): 15 s on 4 vCPUs (Intel Xeon).", "The learned potential PET-OMat, screening and relaxations of candidate slabs, 3 runs (at most 112 atoms): from 60 s (1 face) to 4.4 min (13 faces) on 16 vCPUs (AMD EPYC), summing to 6.5 min.", "r²SCAN relaxation in a fixed cell, 5 runs (cell with vacuum): from 34 s (24 atoms, 54 k-points, 4 steps) to 2.0 min (48 atoms, 18 k-points, 5 steps) on 16 vCPUs, summing to 5.3 min.", "r²SCAN single point, 7 runs: from 14 s (12 atoms, 936 k-points) to 96 s (48 atoms, 39 k-points, cell with vacuum) on 16 vCPUs, summing to 4.3 min.", "r²SCAN single point (48 atoms, 49 k-points, cell with vacuum): 5 s on one H100 GPU.", "r²SCAN single point, 2 runs: 84 s (12 atoms, 1,014 k-points) and 2.0 min (24 atoms, 78 k-points, cell with vacuum) on 4 vCPUs (Intel Xeon 6975P-C).", "Together these used 4.5 vCPU-hours and 5 s of an H100.", "These runs were for 5 cuts of its faces together."]}}